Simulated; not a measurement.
{"formula": "SrCa2CoF8", "space_group": "P2/m", "property": "magnetic ground state among collinear orders", "method": {"name": "r²SCAN+U (U = 2.3 eV on Co)", "program": "dft", "known_error": "On oxides and halides with a U in our tests, it told rightly whether a magnet has a net moment or is an antiferromagnet in 158 of 184, missed measured ordered moments by 0.3 μB on average, and gave an order to 10 of 11 that really have none. Its competing phases and elements may have used one too. Put on one zero, their energies agreed within 0.13 meV per atom in nine of ten, but about one magnetic run in fifty ended in another state."}, "notes": ["The moments are spins alone, and a site's is that within a sphere whose radius is about 0.4 of its atom's shortest bond.", "In our tests on five chlorides and bromides, the gap in r²SCAN with a U was up to 1.5 eV too narrow. We have tested no fluoride, whose gap may be several eV too narrow."], "caution": "Some of these results are doubtful; see the notes after them.", "values": {"magnetic_order": "antiferromagnetic", "kind_of_order_is_decided_in_this_method": true, "net_moment_μB_per_formula_unit": 0.0, "site_moments_μB": {"Co": [2.72, -2.72]}, "list_of_orders": [{"order": "the ground state's order (spins opposed in all of the Co–Co pairs at 3.90 Å, all at 5.41 Å and all at 7.58 Å)", "energy_meV_per_magnetic_atom": -2.0}, {"order": "spins opposed in all of the Co–Co pairs at 3.90 Å, all at 5.41 Å and none at 7.58 Å", "energy_meV_per_magnetic_atom": -2.0}, {"order": "spins opposed in all of the Co–Co pairs at 3.90 Å, none at 5.41 Å and all at 7.58 Å", "energy_meV_per_magnetic_atom": -1.8}, {"order": "spins opposed in all of the Co–Co pairs at 3.90 Å, none at 5.41 Å and none at 7.58 Å", "energy_meV_per_magnetic_atom": -1.8}, {"order": "parallel spins", "energy_meV_per_magnetic_atom": 0}]}, "structure": {"cell": {"a": 3.9, "b": 7.576, "c": 5.41, "beta": 92.22}, "sites": [["Sr", "1a", 0, 0, 0], ["Ca", "2l", 0.5, 0.2643, 0.5], ["Co", "1b", 0, 0.5, 0], ["F", "2m", 0.4934, 0, 0.7338], ["F", "2n", 0.4688, 0.5, 0.2313], ["F", "4o", 0.0163, 0.2749, 0.7527]], "relaxed_in": "r²SCAN+U (U = 2.3 eV on Co)", "starting_structure": "a calculated one from the Alexandria database"}, "ground_state": {"method": "r²SCAN+U", "program": "dft", "energy_above_hull_meV_per_atom": 53}, "notes_on_the_results": {"notes": ["By their coarse meshes of k-points, the list's energies can be several meV off.", "Spins are opposed in all of the Co–Co pairs at 3.90 Å and in all at 5.41 Å. The spins form alternating (1 1 −1) layers, 3.0 Å apart.", "This is the lowest state found from nine collinear starts. The list's distances and energies, per Co, are from rougher runs with fewer k-points, on the structure relaxed from parallel spins. With the two compared states relaxed and with the full k-points, this state lies 2.0 meV per Co below parallel spins. The list leaves out further states, from −0.2 up.", "The electrons with a U may settle in several states, and this is the lowest that a search found in this cell."]}}